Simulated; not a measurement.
{"formula": "Sc2CrZrS6", "space_group": "R3", "property": "Bader charges", "method": {"name": "r²SCAN, with Bader's analysis of the density", "program": "our DFT code", "known_error": "In our tests on over 100 crystals, our DFT code's and VASP's mean charges of an element differed by 0.01 e in the median, and by about 0.3 e at most, in perchlorates, where our DFT code's match a calculation with all the electrons."}, "notes": ["A Bader charge is not an oxidation state: in a salt it's usually smaller, and in an alloy it also counts how the atoms share the space.", "Our own script averages the atoms' charges, and gives any maximum of the density on a bond between two like atoms of a non-metal or metalloid to those atoms.", "Electrons between the atoms, as in an electride, count as an atom's unless the density has a maximum there.", "The remaining notes are on the crystal's structure and ground state.", "Without a U, r²SCAN can turn an insulating sulfide or selenide with moments into a metal, as r²SCAN did GaV₄S₈ in our tests, though most such metals had no gap in HSE06 either.", "r²SCAN can give a metal moments that are too large, or that the real one lacks, and can choose the wrong order."], "caution": "The crystal's structure or ground state is in some doubt; see the notes after the results.", "structure": {"cell": {"a": 6.364, "c": 17.548}, "sites": [["Sc", "3a", 0, 0, 0], ["Sc", "3a", 0, 0, 0.5002], ["Cr", "3a", 0, 0, 0.1893], ["Zr", "3a", 0, 0, 0.6899], ["S", "9b", 0.0232, 0.3466, 0.262], ["S", "9b", 0.0304, 0.6748, 0.7651]], "relaxed_in": "r²SCAN", "starting_structure": "a calculated one from the Alexandria database"}, "values": {"mean_charges_e": {"Sc": 1.87, "Cr": 1.33, "Zr": 2.14, "S": -1.2}, "mean_basin_volumes_Å3": {"Sc": 10.2, "Cr": 10.9, "Zr": 12.8, "S": 26.9}}, "ground_state": {"method": "r²SCAN", "program": "our DFT code", "energy_above_hull_meV_per_atom": 67, "magnetic_order": "ferromagnetic"}, "notes_on_the_results": {"notes": ["The remaining notes are on the crystal's structure and ground state.", "The Cr ions lie on a symmetry axis and, by a rough count from the net moment, may have their d level partly filled. Uniform strains that split it led to no clearly lower state, but no run started from a Jahn–Teller distortion that alternates from ion to ion. So r²SCAN could have missed a gap that needs such a distortion, or an order of the orbitals or charges."]}, "run_times": {"this_property": ["Our DFT code, r²SCAN single point with Bader charges (10 atoms, 448 k-points, spin-polarised): 45 s on 16 vCPUs (AMD EPYC)."]}}